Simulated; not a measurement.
{"material": "Hf0.5Zr0.5O2 with Ga on 6.25% of the cation sites and compensating vacancies on 1.56% of the O sites, as a (111) film at +3% biaxial strain", "wanted": "its permittivity, stiffness and piezoelectric constants", "series": ["Hf0.5Zr0.5O2 with 2 X on cation sites and 1 anion vacancy, in a cell of 32 formula units, as a (111) film at +3% strain: the element X changes", "Hf0.5Zr0.5O2 with 2 Ga on cation sites and 1 anion vacancy, in a cell of 32 formula units, as a (111) film: the strain changes", "Fluorite oxides with 2 Ga on cation sites and 1 anion vacancy, in a cell of 32 formula units, as a (111) film at +3% strain: the host changes"], "method": "Plane-wave PAW DFT in our DFT code, at 0 K, in a neutral periodic cell of 32 formula units, Hf15Zr15Ga2O63, with a smooth cutoff centred at 570 eV (510 in HSE06). Structures were searched with the learned potential PET-MAD, and relaxed on the forces of r²SCAN+rVV10. The cations are in one fixed quasi-random arrangement. Vacancies and guest anions are on the lowest sites that a search of each stress-free phase found. The search for the tetragonal phase leans against forms in which Hf and Zr lose their eighth bond, so such a form can lie lower. The film is a bulk cell with no surfaces, whose plane is held at this strain from the same composition's stress-free polar phase (positive is tensile). It can stretch and shear out of that plane. The other phases are clamped to that plane, each in the lowest of the orientations that fit it best. One that wasn't found may last in an orientation that fits less well. Values in r²SCAN, PBEsol and LDA are each relaxed again in that functional, on its own lattice. Gaps are between the last filled and the first empty level on four k-points that include Γ, after a search for lower electronic states, and HSE06's are on the r²SCAN+rVV10 structures. Optical permittivities and Born charges are by perturbation theory, on k-points that our DFT code refines. The ions' harmonic response, the stiffness and the Berry phases are by finite differences on the k-point (¼, ¼, ¼).", "definitions": "Permittivities are relative and at fixed strain, stiffnesses are at fixed field, and piezoelectric constants are the proper ones. All are those of one domain, with no part from moving walls, hopping defects or a change of phase. Axes 1, 2 and 3 are x, y and z, which lie along or near each cell's a, b and c. In the polar phase a is the long axis, and c points along the polarisation as counted from the fluorite structure. The tetragonal phase has a cell like the fluorite's, and its fourfold axis is that of its largest shift, which is usually a. d33f is along the normal of the film, with the plane across it clamped. A mean is a third of the trace. Stiffnesses are the slopes of the stress in the strained state, and C13 is that of σ3. The effective polar frequency is that at which one vibration with all the Born charges' strength would give the ions' part of the permittivity. The shifts are means along axis 3, for a field or a strain along it, and linearity is tested only there. Coordinations are Hoppe's effective ones.", "known_errors": ["Mean errors of r²SCAN+rVV10 against measurements at room temperature, with marks that were set beforehand: monoclinic and polar fluorites' static permittivity, 17% on 4 values (mark 25%); bulk yttria-stabilised zirconia's static permittivity, 21% on 4 values (mark 20%) and 44% on 1 change with doping, which misses; doped tetragonal and cubic films' static permittivity, 41% on 6 values (mark 25%), which misses; yttria-stabilised zirconia's optical permittivity, 9% on 1 value (mark 10%).", "For HfO2 and its alloys alone, the sizes were off by these amounts: static permittivity −31 to +145% (8 values).", "For ZrO2 and its alloys alone, the sizes were off by these amounts: static permittivity −11 to +27% (6 values); optical permittivity +9% (1 value).", "Laboratories differ by up to about half on these permittivities. Stiffnesses, piezoelectric constants, strained films and uncompensated vacancies weren't checked against measurements.", "Against denser k-meshes, in one or two doped cells, the semilocal permittivities, stiffnesses and e33 moved by 0.2% at most, and the shears' e by under 2%, but the one k-point splits tetragonal HfO2's two equal principal values by up to 6%.", "In 16 polar cells VASP, along our DFT code's patterns of shifts, differed on average by 2.9% in the ions' part of ε33, 3.7% in e33 and 0.6% in C33.", "In 3 doped hafnias, the standard deviation between two or three quasi-random arrangements was 0 to 2% in the monoclinic phase's mean static permittivity, 1 to 5% in the polar one's, 18 to 39% in the tetragonal one's and 7 to 43% in e33.", "In 5 doped zirconias, the standard deviation between two or three quasi-random arrangements was 0 to 1% in the monoclinic phase's mean static permittivity, 1 to 10% in the polar one's, 2 to 7% in the tetragonal one's and 3 to 32% in e33."], "doubts": ["Some of these results are doubtful; see the notes after them."], "phases": {"polar orthorhombic (Pca2₁)": {"not_found": "It distorted past our own limits for counting it as that phase, or changed its variant. It ended 0.28 Å rms from the pure polar phase, with 4 atoms over 0.7 Å from its sites, and 32% of the way to the monoclinic phase."}, "tetragonal (P4₂/nmc)": {"orientation": "It has its fourfold axis at about 55° to the film's normal.", "mean_static_permittivity": {"r²SCAN+rVV10": 41.6, "r²SCAN": 40.8, "PBEsol": 44.0, "LDA": 40.6}, "static_permittivity_normal_to_the_film": {"r²SCAN+rVV10": 32.0, "r²SCAN": 32.5, "PBEsol": 33.4, "LDA": 30.5}, "static_permittivity's_principal_values": {"r²SCAN+rVV10": [18.6, 35.6, 70.6], "r²SCAN": [18.8, 36.7, 67.0], "PBEsol": [19.8, 37.4, 74.6], "LDA": [19.2, 35.1, 67.6]}, "mean_optical_permittivity": {"r²SCAN+rVV10": 4.78, "r²SCAN": 4.75, "PBEsol": 5.21, "LDA": 5.22}, "gap_eV": {"r²SCAN+rVV10": 4.52, "r²SCAN": 4.58, "PBEsol": 4.01, "LDA": 3.96, "HSE06": 5.68}, "lattice_constants_A": {"r²SCAN+rVV10": [5.247, 5.095, 5.108], "r²SCAN": [5.266, 5.105, 5.123], "PBEsol": [5.234, 5.091, 5.104], "LDA": [5.181, 5.054, 5.061]}, "share_of_Hf_and_Zr_with_eight_bonds_of_those_that_vacancies_allow": {"r²SCAN+rVV10": 0.5, "r²SCAN": 0.46, "PBEsol": 0.5, "LDA": 0.53}, "what_explains_them_in_r²SCAN+rVV10": {"angles_deg": [92.1, 92.9, 92.7], "volume_per_cation_site_A3": 34.03, "density_g_per_cm3": 7.918, "by_element": {"Ga": {"coordination": 4.2, "bond_A": 1.904, "bader_charge_e": 1.99, "mean_born_charge_e": 3.28, "shift_against_O_pm_per_MV_per_cm": 0.31}, "Hf": {"coordination": 6.0, "bond_A": 2.103, "bader_charge_e": 2.72, "mean_born_charge_e": 5.16, "shift_against_O_pm_per_MV_per_cm": 1.6}, "Zr": {"coordination": 6.6, "bond_A": 2.158, "bader_charge_e": 2.7, "mean_born_charge_e": 5.31, "shift_against_O_pm_per_MV_per_cm": 1.62}, "O": {"coordination": 3.1, "bond_A": 2.115, "bader_charge_e": -1.35, "mean_born_charge_e": -2.6}}, "mean_stress_in_the_plane_GPa": 3.8, "anions'_mean_tetragonal_shift_along_a_b_c_A": [0.33, 0.02, 0.02], "vacancies'_and_guest_anions'_sites": [{"what": "anion vacancy", "bonded_sites": ["Ga", "Hf", "Hf", "Hf"], "nearest_dopant_A": 2.5}], "effective_polar_frequency_per_cm": 210, "ions'_part_of_the_permittivity_33": {"linear": 35.2, "between fields of ±1 MV/cm": 35.4}}}, "monoclinic (P2₁/c)": {"orientation": "It has its long axis (when stress-free) at about 55° to the film's normal, its twofold axis at about 55° to the film's normal and the normal within its obtuse angle.", "mean_static_permittivity": {"r²SCAN+rVV10": 21.2, "r²SCAN": 21.2, "PBEsol": 21.6, "LDA": 21.1}, "static_permittivity_normal_to_the_film": {"r²SCAN+rVV10": 20.8, "r²SCAN": 20.4, "PBEsol": 21.0, "LDA": 20.9}, "static_permittivity's_principal_values": {"r²SCAN+rVV10": [18.5, 20.4, 24.7], "r²SCAN": [18.0, 20.7, 25.1], "PBEsol": [18.3, 21.4, 25.1], "LDA": [18.7, 20.4, 24.2]}, "mean_optical_permittivity": {"r²SCAN+rVV10": 4.79, "r²SCAN": 4.76, "PBEsol": 5.21, "LDA": 5.22}, "gap_eV": {"r²SCAN+rVV10": 4.25, "r²SCAN": 4.32, "PBEsol": 3.75, "LDA": 3.72, "HSE06": 5.4}, "lattice_constants_A": {"r²SCAN+rVV10": [5.146, 5.306, 4.979], "r²SCAN": [5.171, 5.314, 4.994], "PBEsol": [5.141, 5.305, 4.969], "LDA": [5.088, 5.27, 4.928]}, "what_explains_them_in_r²SCAN+rVV10": {"angles_deg": [91.1, 95.7, 91.4], "volume_per_cation_site_A3": 33.81, "density_g_per_cm3": 7.971, "by_element": {"Ga": {"coordination": 5.1, "bond_A": 1.993, "bader_charge_e": 1.99, "mean_born_charge_e": 3.5, "shift_against_O_pm_per_MV_per_cm": 0.71}, "Hf": {"coordination": 6.6, "bond_A": 2.125, "bader_charge_e": 2.72, "mean_born_charge_e": 5.16, "shift_against_O_pm_per_MV_per_cm": 0.61}, "Zr": {"coordination": 6.5, "bond_A": 2.135, "bader_charge_e": 2.68, "mean_born_charge_e": 5.25, "shift_against_O_pm_per_MV_per_cm": 0.63}, "O": {"coordination": 3.3, "bond_A": 2.12, "bader_charge_e": -1.35, "mean_born_charge_e": -2.59}}, "mean_stress_in_the_plane_GPa": 0.2, "vacancies'_and_guest_anions'_sites": [{"what": "anion vacancy", "bonded_sites": ["Ga", "Hf", "Zr"], "nearest_dopant_A": 2.1}], "effective_polar_frequency_per_cm": 318, "ions'_part_of_the_permittivity_33": {"linear": 16.5, "between fields of ±1 MV/cm": 16.5}}}}, "changes": {"from": "Hf0.5Zr0.5O2 with Ga on 6.25% of the cation sites and compensating vacancies on 1.56% of the O sites, as a (111) film at 0% biaxial strain", "the tetragonal phase's static permittivity normal to the film, with its fourfold axis at about 55° to the film's normal": {"r²SCAN+rVV10": -18.0, "r²SCAN": -12.8, "PBEsol": -23.9, "LDA": -9.4, "methods_agree_on_the_sign": "yes", "note": "In at least one method the other case's tetragonal cell is far from its pure phase."}}, "r²SCAN+rVV10_structure_of_the_tetragonal_phase": {"cell_A": [[10.49, -0.172, -0.214], [-0.311, 10.184, -0.214], [-0.311, -0.172, 10.21]], "fractional_positions": {"Ga": "0.0020 0.0171 0.0175; 0.2489 0.4821 0.2327", "Hf": "0.9993 0.0170 0.5324; 0.0072 0.2499 0.7675; 0.9795 0.5059 0.5149; 0.9786 0.7831 0.2564; 0.2414 0.2498 0.4927; 0.2793 0.7298 0.4771; 0.5073 0.2633 0.2500; 0.5029 0.2580 0.7533; 0.5177 0.4995 0.9943; 0.5169 0.4993 0.4870; 0.5089 0.7475 0.2446; 0.7384 0.0083 0.7572; 0.7401 0.2419 0.0024; 0.7348 0.2457 0.5019; 0.7440 0.7624 0.9950", "Zr": "0.0041 0.2523 0.2489; 0.0082 0.5077 0.0049; 0.9937 0.7762 0.7807; 0.2455 0.9872 0.2436; 0.2520 0.9844 0.7495; 0.2472 0.2490 0.0072; 0.2347 0.4953 0.7236; 0.2671 0.7244 0.9818; 0.4835 0.0047 0.0105; 0.4888 0.0042 0.5090; 0.5032 0.7458 0.7436; 0.7424 0.0076 0.2530; 0.7683 0.5020 0.2404; 0.7584 0.5080 0.7511; 0.7512 0.7616 0.5036", "O": "0.1581 0.1397 0.1562; 0.0800 0.1347 0.3970; 0.1504 0.1306 0.6471; 0.0832 0.1284 0.9029; 0.0960 0.3638 0.1052; 0.1673 0.3773 0.3579; 0.0844 0.3707 0.6149; 0.1660 0.3659 0.8620; 0.1759 0.6054 0.1154; 0.1526 0.6090 0.5670; 0.1063 0.6206 0.8591; 0.0774 0.9008 0.1350; 0.1503 0.8233 0.3624; 0.0912 0.8828 0.6404; 0.1585 0.8637 0.8812; 0.3984 0.1143 0.1568; 0.3203 0.0857 0.4150; 0.4045 0.1023 0.6601; 0.3293 0.0962 0.9095; 0.3593 0.3743 0.1476; 0.4143 0.3368 0.4075; 0.3402 0.3532 0.6499; 0.4170 0.3429 0.9057; 0.4257 0.6374 0.0921; 0.3562 0.5992 0.3460; 0.4055 0.6132 0.6015; 0.3593 0.6037 0.8505; 0.3397 0.8696 0.1202; 0.4075 0.8554 0.3735; 0.3467 0.8576 0.6225; 0.4053 0.8585 0.8730; 0.6399 0.1313 0.1310; 0.5847 0.1270 0.3822; 0.6433 0.1281 0.6299; 0.5898 0.1213 0.8809; 0.6095 0.3795 0.1256; 0.6588 0.3820 0.3725; 0.5948 0.3786 0.6268; 0.6619 0.3767 0.8740; 0.6694 0.6263 0.1175; 0.6099 0.6268 0.3664; 0.6568 0.6285 0.6178; 0.6077 0.6221 0.8657; 0.5928 0.8768 0.1203; 0.6540 0.8768 0.3728; 0.5964 0.8742 0.6204; 0.6497 0.8729 0.8664; 0.8917 0.1202 0.1146; 0.8321 0.1637 0.3563; 0.8920 0.1488 0.6159; 0.8367 0.1597 0.8560; 0.8525 0.3820 0.1012; 0.9217 0.4097 0.3450; 0.8331 0.4020 0.5938; 0.9179 0.4073 0.8414; 0.9245 0.6208 0.1447; 0.8694 0.6482 0.3871; 0.9061 0.6394 0.6430; 0.8565 0.6460 0.8897; 0.8315 0.8623 0.1517; 0.8989 0.9069 0.3901; 0.8475 0.8918 0.6433; 0.8961 0.9025 0.9022"}}, "notes_on_the_results": {"doubts": ["In every method the tetragonal cell has distorted with the cell's own period, and only 46 to 53% of the Hf and Zr that could have eight bonds keep them. That can halve its permittivity."]}, "run_times": ["one phase's search with PET-MAD, and its r²SCAN+rVV10 relaxations in our DFT code, 3 runs (95 atoms): 739 to 1,021 s each on 4 vCPUs (AMD EPYC).", "one phase's search with PET-MAD, and its r²SCAN+rVV10 relaxations in our DFT code, 3 runs (95 atoms): 730 to 1,269 s each on 8 vCPUs (AMD EPYC).", "one phase's r²SCAN+rVV10 relaxations in our DFT code as a clamped film, with starts and steps from PET-MAD, 3 runs (95 atoms): 165 to 472 s each on 8 vCPUs (AMD EPYC).", "r²SCAN+rVV10 relaxations and responses to fields and strains, for 2 phases, in our DFT code (95 atoms): 2,424 s on 16 vCPUs (AMD EPYC).", "the phases relaxed again in r²SCAN, in our DFT code, with steps from PET-MAD (95 atoms): 208 s on 8 vCPUs (AMD EPYC).", "r²SCAN relaxations and responses to fields and strains, for 2 phases, in our DFT code (95 atoms): 1,276 s on 16 vCPUs (AMD EPYC).", "the phases relaxed again in PBEsol, in our DFT code, with steps from PET-MAD (95 atoms): 121 s on 8 vCPUs (AMD EPYC).", "PBEsol relaxations and responses to fields and strains, for 2 phases, in our DFT code (95 atoms): 817 s on 16 vCPUs (AMD EPYC).", "the phases relaxed again in LDA, in our DFT code, with steps from PET-MAD (95 atoms): 150 s on 8 vCPUs (AMD EPYC).", "LDA relaxations and responses to fields and strains, for 2 phases, in our DFT code (95 atoms): 759 s on 16 vCPUs (AMD EPYC).", "HSE06 single points in our DFT code, with a search for lower electronic states (95 atoms): 20 s on one H200."]}